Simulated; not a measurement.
{"formula": "La4Ti5O2S12", "space_group": "Amm2", "property": "electric field gradients and quadrupole couplings", "method": {"name": "r²SCAN", "program": "dft", "known_error": "In our tests on 74 crystals, none a known magnet or with a U, 83 quadrupole couplings lay typically 10% from the measured ones, but small ones can be far off, and in four salts with nearly degenerate d orbitals Fe's Mössbauer splittings were mostly 1.6 to 3 times too large."}, "notes": ["The gradients are for atoms at rest. Vzz is the tensor's principal value of largest size. A coupling is the size of eQVzz/h, for the isotope's tabulated quadrupole moment Q (Stone, IAEA, INDC(NDS)-0833, 2021). A site's number counts its element's sites in the structure's order.", "The gradients are those of the magnetic state, whose order, uneven filling of the orbitals or slight distortion can give a site a gradient or an asymmetry that the structure's symmetry forbids. Where it makes a site's atoms differ, the largest is given. An NQR line leaves out the hyperfine field of that order, which would split it.", "The remaining notes are on the crystal's structure and ground state.", "r²SCAN can choose the wrong magnetic order, or give one to a crystal that really has none."], "caution": "Some of these results are doubtful; see the notes after them.", "structure": {"cell": {"a": 8.514, "b": 14.59, "c": 14.628}, "sites": [["La", "4c", 0.2592, 0, 0], ["La", "4c", 0.2667, 0, 0.4214], ["La", "8f", 0.2643, 0.2082, 0.2155], ["Ti", "2a", 0, 0, 0.2267], ["Ti", "2a", 0, 0, 0.7199], ["Ti", "4d", 0, 0.1804, 0.5409], ["Ti", "4e", 0.5, 0.1017, 0.611], ["Ti", "4e", 0.5, 0.1034, 0.8152], ["Ti", "4e", 0.5, 0.2471, 0.962], ["O", "2b", 0.5, 0, 0.5235], ["O", "2b", 0.5, 0, 0.8993], ["O", "4e", 0.5, 0.1889, 0.7114], ["S", "2a", 0, 0, 0.5479], ["S", "2a", 0, 0, 0.8739], ["S", "4c", 0.27, 0, 0.2116], ["S", "4c", 0.318, 0, 0.7102], ["S", "4d", 0, 0.1276, 0.3484], ["S", "4d", 0, 0.1378, 0.087], ["S", "4d", 0, 0.1649, 0.7013], ["S", "4e", 0.5, 0.131, 0.0806], ["S", "4e", 0.5, 0.1312, 0.3448], ["S", "8f", 0.2823, 0.1708, 0.882], ["S", "8f", 0.2851, 0.1736, 0.5375]], "relaxed_in": "r²SCAN", "starting_structure": "a calculated one from the Materials Project"}, "values": {"sites": {"La1": {"Vzz_1e21_V_per_m2": -6.12, "asymmetry": 0.93, "Vzz_axis": "at 64° to its shortest bond (to O)", "isotope": "139La", "quadrupole_coupling_size_MHz": 30.5, "highest_NQR_line_MHz": 5.94}, "La2": {"Vzz_1e21_V_per_m2": 7.18, "asymmetry": 0.96, "Vzz_axis": "along b", "isotope": "139La", "quadrupole_coupling_size_MHz": 35.8, "highest_NQR_line_MHz": 6.9}, "La3": {"Vzz_1e21_V_per_m2": 7.51, "asymmetry": 0.64, "Vzz_axis": "at 74° to its shortest bond (to O)", "isotope": "139La", "quadrupole_coupling_size_MHz": 37.4, "highest_NQR_line_MHz": 7.66}, "Ti1": {"Vzz_1e21_V_per_m2": -5.41, "asymmetry": 0.02, "isotope": "49Ti", "quadrupole_coupling_size_MHz": 32.3, "highest_NQR_line_MHz": 6.92}, "Ti2": {"Vzz_1e21_V_per_m2": 5.48, "asymmetry": 0.72, "isotope": "49Ti", "quadrupole_coupling_size_MHz": 32.7, "highest_NQR_line_MHz": 6.63}, "Ti3": {"Vzz_1e21_V_per_m2": -8.79, "asymmetry": 0.58, "isotope": "49Ti", "quadrupole_coupling_size_MHz": 52.5, "highest_NQR_line_MHz": 10.9}, "Ti4": {"Vzz_1e21_V_per_m2": -3.51, "asymmetry": 0.02, "isotope": "49Ti", "quadrupole_coupling_size_MHz": 20.9, "highest_NQR_line_MHz": 4.49}, "Ti5": {"Vzz_1e21_V_per_m2": -3.19, "asymmetry": 0.6, "isotope": "49Ti", "quadrupole_coupling_size_MHz": 19.0, "highest_NQR_line_MHz": 3.92}, "Ti6": {"Vzz_1e21_V_per_m2": 4.71, "asymmetry": 0.48, "isotope": "49Ti", "quadrupole_coupling_size_MHz": 28.1, "highest_NQR_line_MHz": 5.88}, "O1": {"Vzz_1e21_V_per_m2": -1.52, "asymmetry": 0.67, "isotope": "17O", "quadrupole_coupling_size_MHz": 0.944, "highest_NQR_line_MHz": 0.264}, "O2": {"Vzz_1e21_V_per_m2": -1.84, "asymmetry": 0.7, "isotope": "17O", "quadrupole_coupling_size_MHz": 1.14, "highest_NQR_line_MHz": 0.316}, "O3": {"Vzz_1e21_V_per_m2": -1.67, "asymmetry": 0.66, "isotope": "17O", "quadrupole_coupling_size_MHz": 1.04, "highest_NQR_line_MHz": 0.29}, "S1": {"Vzz_1e21_V_per_m2": 4.21, "asymmetry": 0.65, "isotope": "33S", "quadrupole_coupling_size_MHz": 7.06, "highest_NQR_line_MHz": 3.77}, "S2": {"Vzz_1e21_V_per_m2": 0.73, "asymmetry": 0.41, "isotope": "33S", "quadrupole_coupling_size_MHz": 1.23, "highest_NQR_line_MHz": 0.633}, "S3": {"Vzz_1e21_V_per_m2": -4.89, "asymmetry": 0.01, "isotope": "33S", "quadrupole_coupling_size_MHz": 8.2, "highest_NQR_line_MHz": 4.1}, "S4": {"Vzz_1e21_V_per_m2": 1.27, "asymmetry": 0.11, "isotope": "33S", "quadrupole_coupling_size_MHz": 2.13, "highest_NQR_line_MHz": 1.06}, "S5": {"Vzz_1e21_V_per_m2": 3.16, "asymmetry": 0.71, "isotope": "33S", "quadrupole_coupling_size_MHz": 5.31, "highest_NQR_line_MHz": 2.87}, "S6": {"Vzz_1e21_V_per_m2": 3.97, "asymmetry": 0.13, "isotope": "33S", "quadrupole_coupling_size_MHz": 6.67, "highest_NQR_line_MHz": 3.34}, "S7": {"Vzz_1e21_V_per_m2": 0.39, "asymmetry": 0.03, "isotope": "33S", "quadrupole_coupling_size_MHz": 0.652, "highest_NQR_line_MHz": 0.326}, "S8": {"Vzz_1e21_V_per_m2": -1.7, "asymmetry": 0.29, "isotope": "33S", "quadrupole_coupling_size_MHz": 2.85, "highest_NQR_line_MHz": 1.44}, "S9": {"Vzz_1e21_V_per_m2": -1.18, "asymmetry": 0.9, "isotope": "33S", "quadrupole_coupling_size_MHz": 1.98, "highest_NQR_line_MHz": 1.12}, "S10": {"Vzz_1e21_V_per_m2": -2.61, "asymmetry": 0.5, "isotope": "33S", "quadrupole_coupling_size_MHz": 4.38, "highest_NQR_line_MHz": 2.28}, "S11": {"Vzz_1e21_V_per_m2": -0.79, "asymmetry": 0.21, "isotope": "33S", "quadrupole_coupling_size_MHz": 1.33, "highest_NQR_line_MHz": 0.668}}}, "ground_state": {"method": "r²SCAN", "program": "dft", "energy_above_hull_meV_per_atom": 18, "magnetic_order": "ferromagnetic"}, "notes_on_the_results": {"notes": ["Where the asymmetry is near 1, Vzz's sign and axis say little.", "The remaining notes are on the crystal's structure and ground state.", "The crystal's relaxation began in space group Pm with 46 atoms in the primitive cell, and ended within 0.03 Å of the higher symmetry of space group Amm2.", "Without a U, the gap in r²SCAN of a compound with moments on an open d shell can be several times too narrow."]}, "run_times": {"this_property": ["r²SCAN single point with electric field gradients (46 atoms, 48 k-points, spin-polarised): 3.3 min on 16 vCPUs (AMD EPYC)."]}}